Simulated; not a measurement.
{"formula": "FeCo2Al3", "space_group": "P4/mmm", "property": "electric field gradients and quadrupole couplings", "method": {"name": "r²SCAN", "program": "dft", "known_error": "In our tests on 74 crystals, none a known magnet or with a U, 83 quadrupole couplings lay typically 10% from the measured ones, but small ones can be far off, and in four salts with nearly degenerate d orbitals Fe's Mössbauer splittings were mostly 1.6 to 3 times too large."}, "notes": ["The gradients are for atoms at rest. Vzz is the tensor's principal value of largest size. A coupling is the size of eQVzz/h, for the isotope's tabulated quadrupole moment Q (Stone, IAEA, INDC(NDS)-0833, 2021). A site's number counts its element's sites in the structure's order.", "The gradients are those of the magnetic state, whose order, uneven filling of the orbitals or slight distortion can give a site a gradient or an asymmetry that the structure's symmetry forbids. Where it makes a site's atoms differ, the largest is given. An NQR line leaves out the hyperfine field of that order, which would split it.", "The remaining notes are on the crystal's structure and ground state.", "r²SCAN puts the magnetic metals Cr, Fe and Co too low in energy beside many of their compounds, so one that has been made can seem unstable, most of all where that element is among its competing phases.", "r²SCAN can give a metal moments that are too large, or that the real one lacks, and can choose the wrong order."], "caution": "Some of these results are doubtful; see the notes after them.", "structure": {"cell": {"a": 2.791, "c": 9.054}, "sites": [["Fe", "1a", 0, 0, 0], ["Co", "2g", 0, 0, 0.3398], ["Al", "1d", 0.5, 0.5, 0.5], ["Al", "2h", 0.5, 0.5, 0.179]], "relaxed_in": "r²SCAN", "starting_structure": "a calculated one from the Alexandria database"}, "values": {"sites": {"Fe": {"Vzz_1e21_V_per_m2": -4.04, "asymmetry": 0.0}, "Co": {"Vzz_1e21_V_per_m2": 2.21, "asymmetry": 0.0, "isotope": "59Co", "quadrupole_coupling_size_MHz": 22.4, "highest_NQR_line_MHz": 4.8}, "Al1": {"Vzz_1e21_V_per_m2": -0.12, "asymmetry": 0.0, "Vzz_axis": "along c", "isotope": "27Al", "quadrupole_coupling_size_MHz": 0.415, "highest_NQR_line_MHz": 0.125}, "Al2": {"Vzz_1e21_V_per_m2": -0.51, "asymmetry": 0.0, "Vzz_axis": "along c", "isotope": "27Al", "quadrupole_coupling_size_MHz": 1.8, "highest_NQR_line_MHz": 0.54}}}, "ground_state": {"method": "r²SCAN", "program": "dft", "energy_above_hull_meV_per_atom": 12, "magnetic_order": "antiferromagnetic"}, "notes_on_the_results": {"notes": ["By Löwdin's projections, Al1's p orbital along the axis of Vzz holds 0.82 electrons, and the two across it 0.80 each on average; Al2's p orbital along the axis of Vzz holds 0.86 electrons, and the two across it 0.79 each on average. These counts move charge from anions to cations, so they compare only between sites with like neighbours, and to about 0.03 electron. In our tests an imbalance of under 0.2 electron followed the gradient poorly.", "At Fe and Co, a coarser mesh of k-points may change the gradient by up to a quarter, or by 0.04 × 10²¹ V/m² where it is small."]}, "run_times": {"this_property": ["r²SCAN single point with electric field gradients, 2 runs (12 atoms, spin-polarised): 10 s (648 k-points) and 19 s (1,280 k-points) on 16 vCPUs (AMD EPYC).", "r²SCAN single point (12 atoms, 648 k-points, spin-polarised): 13 s on 16 vCPUs (AMD EPYC).", "Together these used 11 vCPU-minutes."]}}